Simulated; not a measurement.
{"formula": "YRuGa4", "space_group": "Pmma", "property": "Mössbauer parameters", "of": {"nucleus": "99Ru"}, "method": {"name": "r²SCAN", "program": "dft", "known_error": "In our tests its isomer shifts missed 11 measured ones by 0.06 mm/s on average, of a range of 1.9."}, "notes": ["The parameters are for atoms at rest. Velocities are for the γ ray of 89.4 keV. The coupling is eQVzz, for the excited level's tabulated quadrupole moment Q of +231 mb (Stone, IAEA, INDC(NDS)-0833, 2021).", "The isomer shift is against Ru metal, from the density at the nucleus by a straight line that is fitted to the measured shifts of 11 sites. Four of those are complex ions, which we calculated in salts of our own choice. We haven't compared this nucleus's calculated couplings with measured ones."], "caution": "Some of these results are doubtful; see the notes after them.", "values": {"sites": {"Ru": {"isomer_shift_mm_per_s": -0.35, "quadrupole_coupling_mm_per_s": 0.1, "Vzz_1e21_V_per_m2": 1.23, "asymmetry": 0.05, "Vzz_axis": "along a"}}}, "structure": {"cell": {"a": 7.722, "b": 4.05, "c": 6.823}, "sites": [["Y", "2e", 0.25, 0, 0.3712], ["Ru", "2e", 0.25, 0, 0.8009], ["Ga", "2a", 0, 0, 0], ["Ga", "2f", 0.25, 0.5, 0.0475], ["Ga", "4j", 0.0645, 0.5, 0.6788]], "relaxed_in": "r²SCAN", "starting_structure": "a calculated one from the Alexandria database"}, "ground_state": {"method": "r²SCAN", "program": "dft", "energy_above_hull_meV_per_atom": 48, "magnetic_order": "none"}, "notes_on_the_results": {"notes": ["At Ru, a coarser mesh of k-points changes the quadrupole coupling by 0.01 mm/s.", "By Löwdin's projections, Ru's d orbitals hold 7.57 electrons, and dxy + dx²−y² − (dxz + dyz)/2 − dz² is +0.08, with z along the axis of Vzz. These counts move charge from anions to cations, so they compare only between sites with like neighbours, and to about 0.03 electron. A positive imbalance makes Vzz more positive, but uneven p orbitals, which aren't counted, often outweigh it."]}, "run_times": {"this_property": ["r²SCAN single point with electric field gradients, 2 runs (12 atoms): 11 s (450 k-points) and 17 s (896 k-points) on 16 vCPUs (AMD EPYC).", "r²SCAN single point (12 atoms, 450 k-points): 19 s on 16 vCPUs (AMD EPYC).", "Together these used 13 vCPU-minutes."]}}